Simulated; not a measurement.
{"formula": "Bi2Si2O7", "space_group": "C2/m", "property": "point defect", "of": {"defect": "interstitial H"}, "method": {"name": "DD-RSH-CAM supercell at one k-point, with the atoms held where r²SCAN left them after a search in PBEsol, and corrected for its size", "program": "VASP 6.6.1, with our DFT code for the band gap and the permittivities, and pydefect 0.10.1 for the correction", "known_error": "Hydrogen's levels were 0.13 eV from measured ones on average in eight semiconductors, though in wide gaps it came out deep where a shallow state is also seen."}, "notes": ["Charges from +1 to −1 were calculated, in a supercell of 88 atoms whose images lie 10.8 Å apart. There, at one mean-value k-point, away from Γ, VASP relaxed eleven defect structures with PBEsol, and then, with r²SCAN, the best at each charge that the defect held. A relaxation stops, often at its first step in the second functional, once it is predicted to gain under 4 meV more in the first or 8 meV in the second, and that gain is counted. One that runs out of steps may have up to 50 meV left. The size correction (after Kumagai and Oba) uses a static permittivity of 11 to 26 by axis.", "VASP then ran DD-RSH-CAM on four of the defect's structures and on the perfect cell, with the atoms held. Those are the states that were stable in r²SCAN or might become so, and the hybrid hasn't tested any other charge. The valence-band top is the perfect cell's highest level, moved by r²SCAN's step from its k-point to the true top, and the gap of 4.5 eV is DD-RSH-CAM's by our DFT code. These values leave out spin–orbit coupling, which narrows the ground state's gap by 0.46 eV. DD-RSH-CAM's share of exact exchange falls from 100% at short range to 25% at long range, which is the inverse of the crystal's electronic permittivity, and is half way between at 0.4 Å.", "Only its likeliest places were calculated, so a lower one may have been missed. Only the nearest neighbours are listed, so longer bonds may be left out.", "In our tests on nine oxides of Zn, Cd or main-group metals, DD-RSH-CAM's gap was always wider than the measured one, by 0.7 eV on average. So this gap may be too wide, and levels may lie nearer one edge or both than is given.", "The remaining notes are on the crystal's structure and ground state.", "With spin–orbit coupling a gap in r²SCAN is usually too narrow, so it needn't be nearer the real one than the gap without."], "values": {"host_band_gap_eV": 4.51, "stable_charges": [1, -1], "transition_levels": [{"charges": "+1/-1", "above_valence_band_eV": 3.48, "below_conduction_band_eV": 1.04}]}, "structure": {"cell": {"a": 7.093, "b": 9.271, "c": 4.714, "beta": 99.98}, "sites": [["Bi", "4g", 0, 0.306, 0], ["Si", "4i", 0.2185, 0, 0.4285], ["O", "2c", 0, 0, 0.5], ["O", "4i", 0.3692, 0, 0.7355], ["O", "8j", 0.2503, 0.1455, 0.251]], "relaxed_in": "r²SCAN", "starting_structure": "a calculated one, made by putting other elements into a structure from the Materials Project or the Crystallography Open Database and relaxing it with the learned potential PET-OMat"}, "ground_state": {"method": "r²SCAN", "program": "our DFT code", "energy_above_hull_meV_per_atom": 53, "magnetic_order": "none"}, "notes_on_the_results": {"notes": ["As the Fermi level rises through the gap, the defect's charge goes from +1 to −1. (+1/−1) lies 3.48 eV above the valence-band top and 1.04 eV below the conduction-band bottom. It takes more than one electron at once (negative U), and there the charge 0 lies 0.35 eV higher.", "Counting from the valence-band top, the study from r²SCAN's energies, in HSE06's gap of 3.5 eV, has (+1/−1) at 2.62 eV. That puts (+1/−1) 0.86 eV below HSE06's conduction-band bottom.", "At a charge of +1, it has 2 O at 1.11 to 1.34 Å. At a charge of −1, it has 2 Bi at 2.02 Å.", "The remaining notes are on the crystal's structure and ground state.", "Without spin–orbit coupling, a wide gap in r²SCAN of an oxide of Bi is typically within about 10% of the measured edge of absorption."]}, "run_times": {"this_property": ["Our DFT code, r²SCAN DFPT permittivity and Born charges with their ground state (11 atoms, 96 k-points, further k-points of its own for the field's response): 9 s on 16 vCPUs (AMD EPYC).", "Our DFT code, RPA@r²SCAN dielectric matrix at one q-point with its ground state (11 atoms, 3 k-points, 637 empty bands, 150 eV screening cutoff): 7 s on 16 vCPUs (AMD EPYC).", "Our DFT code, DD-RSH-CAM single point (11 atoms, 75 k-points): 38 s on 16 vCPUs (Intel Xeon).", "Our DFT code, DD-RSH-CAM's screened stand-in single point with band energies (11 atoms, 75 k-points, bands at 2 k-points): 64 s on 16 vCPUs (AMD EPYC).", "Our DFT code, r²SCAN single point (11 atoms, 75 k-points): 6 s on 4 vCPUs (Intel Xeon 6975P-C).", "Our DFT code, HSE06 single point with band energies (11 atoms, 75 k-points, bands at 2 k-points): 27 s on 16 vCPUs (AMD EPYC).", "Our DFT code, r²SCAN single point with band energies (11 atoms, 128 k-points, bands at 4 k-points): 7 s on 4 vCPUs (Intel Xeon 6975P-C).", "Our DFT code, r²SCAN DFPT Γ-point phonons, permittivity and Born charges with their ground state (11 atoms, 96 k-points, further k-points of its own for the field's response): 25 s on 16 vCPUs (AMD EPYC).", "pydefect, finite-size charge corrections, 18 runs: 2 to 3 s each on 4 vCPUs, summing to 49 s.", "Its runs, timed or not, include those on the perfect crystal, and the semilocal search for the defect's structures."]}}